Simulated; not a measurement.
{"formula": "SrRh2Ge2", "space_group": "I4/mmm", "property": "Seebeck coefficient against doping and temperature", "of": {"carriers": "electrons"}, "method": {"name": "Boltzmann equation at a constant relaxation time, on r²SCAN's bands with spin–orbit coupling", "program": "The DFT code and BoltzTraP2 26.3.1", "known_error": "In our tests on six undoped semimetals at 300 K, it had the wrong sign in four, and missed the measured coefficients by 9 to 177 μV/K. In later tests with the DFT code on ScAs and WSi₂, whose bands overlap by over 1 eV, it had the right signs, and missed their small coefficients by up to 7 μV/K. Our only test on a doped crystal whose bands overlap by over 0.1 eV in r²SCAN was Cu₃SbSe₄, which is really a semiconductor, and there it missed measured coefficients by up to 340 μV/K."}, "notes": ["Each mass is that of one parabolic band with as many electrons and the same conductivity or Seebeck coefficient. Those are of the electrons alone, and count the undoped crystal's own among them.", "The values without an axis are for grains of all orientations side by side.", "While one sign of carrier conducts, the coefficient depends on how the relaxation time changes with energy, and not on its length. The second set of values has scattering in proportion to the density of states, which in doped crystals missed measurements by more, nearly always falling short, and sometimes had the wrong sign. Among undoped semimetals it had the measured sign in CoSi, NbP, NbAs, TaAs and ScAs, but on r²SCAN's bands not in Fe₂VAl.", "Doping only moves the Fermi level in the static crystal's bands, which is crude at 10²¹ per cm³. Phonon drag and polarons are left out, and whether the crystal can be so doped or so heated isn't calculated."], "caution": "Some of these results are doubtful; see the notes after them.", "structure": {"cell": {"a": 4.19, "c": 10.864}, "sites": [["Sr", "2a", 0, 0, 0], ["Rh", "4d", 0, 0.5, 0.25], ["Ge", "4e", 0, 0, 0.3664]], "relaxed_in": "r²SCAN", "starting_structure": "a calculated one from the Materials Project"}, "values": {"net_doping_per_cm3": [1e+18, 1e+19, 1e+20, 1e+21], "seebeck_coefficient_microvolt_per_K": {"300 K": [-1, -1, -1, 0], "600 K": [-2, -2, -2, -1], "900 K": [-2, -2, -2, -1]}, "seebeck_coefficient_with_scattering_by_density_of_states_microvolt_per_K": {"300 K": [3, 3, 4, 6], "600 K": [8, 8, 8, 13], "900 K": [12, 12, 12, 18]}, "seebeck_coefficient_by_axis_microvolt_per_K": {"a": {"300 K": [-4, -4, -4, -3], "600 K": [-7, -7, -7, -5], "900 K": [-8, -8, -8, -7]}, "c": {"300 K": [2, 2, 2, 3], "600 K": [4, 4, 4, 5], "900 K": [5, 5, 5, 7]}}, "conductivity_over_relaxation_time_1e18_per_ohm_m_s": {"300 K": [340, 340, 340, 340], "600 K": [330, 330, 330, 340], "900 K": [330, 330, 330, 330]}, "conductivity_over_relaxation_time_by_axis_1e18_per_ohm_m_s": {"a": {"300 K": [260, 260, 260, 270], "600 K": [260, 260, 260, 260], "900 K": [250, 250, 260, 260]}, "c": {"300 K": [490, 490, 490, 480], "600 K": [490, 490, 490, 480], "900 K": [490, 490, 490, 480]}}, "undoped_seebeck_coefficient_microvolt_per_K": {"300 K": -1, "600 K": -2, "900 K": -2}, "undoped_seebeck_coefficient_with_scattering_by_density_of_states_microvolt_per_K": {"300 K": 3, "600 K": 8, "900 K": 12}, "undoped_seebeck_coefficient_by_axis_microvolt_per_K": {"a": {"300 K": -4, "600 K": -7, "900 K": -8}, "c": {"300 K": 2, "600 K": 4, "900 K": 5}}, "undoped_conductivity_over_relaxation_time_1e18_per_ohm_m_s": {"300 K": 340, "600 K": 330, "900 K": 330}, "undoped_conductivity_over_relaxation_time_by_axis_1e18_per_ohm_m_s": {"a": {"300 K": 260, "600 K": 260, "900 K": 250}, "c": {"300 K": 490, "600 K": 490, "900 K": 490}}, "undoped_carriers_of_each_sign_per_cm3": {"300 K": 4.1e+21, "600 K": 4.1e+21, "900 K": 4.1e+21}, "fermi_level_above_the_conduction_band_bottom_eV": {"300 K": [0.94, 0.94, 0.95, 1.01], "600 K": [0.94, 0.94, 0.95, 1.01], "900 K": [0.94, 0.94, 0.94, 1.0]}, "conductivity_mass_in_electron_masses": {"300 K": [0.96, 0.96, 0.96, 0.99], "600 K": [0.97, 0.97, 0.97, 1.0], "900 K": [0.97, 0.97, 0.98, 1.0]}, "seebeck_mass_in_electron_masses": {"300 K": [0.99, 0.99, 0.98, 0.97], "600 K": [0.95, 0.96, 0.96, 0.98], "900 K": [0.94, 0.94, 0.94, 1.0]}, "highest_power_factor_over_relaxation_time_1e10_W_per_m_K2_s": {"300 K": 0.056, "600 K": 0.12, "900 K": 0.095}, "doping_at_that_power_factor_per_cm3": {"300 K": 1e+17, "600 K": 1e+17, "900 K": 1e+17}, "seebeck_coefficient_at_that_power_factor_microvolt_per_K": {"300 K": -1, "600 K": -2, "900 K": -2}, "overlap_of_these_bands_eV": 1.9}, "ground_state": {"method": "r²SCAN", "program": "dft", "energy_above_hull_meV_per_atom": 0, "magnetic_order": "none"}, "notes_on_the_results": {"notes": ["The undoped crystal's own electrons and holes change the coefficient by 10 μV/K or more up to 10²¹ per cm³ at 300 K, up to 10²¹ at 600 K and up to 10²¹ at 900 K, and the second set's often at heavier doping and lower temperature too. Those values hang on the overlap, and on giving electrons and holes the same relaxation time.", "The bands have an overlap of 1.90 eV, against an overlap of 1.81 eV without spin–orbit coupling. A narrow gap or an overlap can change much with the method, and these results with it.", "Within 0.3 eV of their bottom, the conduction bands have minima at the zone-boundary point k = (0.5, 0.5, 0.5) (2 valleys). Here k is in the reciprocal axes of the conventional cell. Valleys with a barrier of under 15 meV between them count as one.", "BoltzTraP2 interpolated the bands from 792 k-points that symmetry leaves distinct, and misses further points in and around the overlap by about 5 meV.", "If the real crystal has a gap, even HSE06 may leave it too narrow or closed, since the structure was relaxed without one, which can move the bonds that set it.", "The undoped values hang on the overlap, and the coefficient above all on the assumption that electrons and holes have the same relaxation time. At 300, 600 and 900 K the two sets disagree even in its sign, so the bands alone don't settle it.", "The highest power factor is sought among the dopings of 10¹⁷ to 10²¹ per cm³ that give the coefficient the carriers' own sign, and leave the Fermi level within 0.5 eV of the overlap. At 300, 600 and 900 K it is still rising at one of those limits. At 300, 600 and 900 K its coefficient is under 100 μV/K in size, so the carriers' own conduction of heat would leave a poor thermoelectric."]}, "run_times": {"this_property": ["r²SCAN+SOC single point with band energies, 4 runs (5 atoms, 576 k-points): from 9 s (bands at 48 k-points) to 23 s (bands at 254 k-points) on 16 vCPUs (AMD EPYC), summing to 72 s.", "BoltzTraP2, band interpolation and Boltzmann transport (5 atoms, 9 bands, 792 irreducible k-points): 37 s on 4 vCPUs (AMD EPYC).", "BoltzTraP2, band interpolation and search for valleys (5 atoms, 9 bands, 792 irreducible k-points): 31 s on 4 vCPUs (AMD EPYC).", "Together these used 24 vCPU-minutes."]}}